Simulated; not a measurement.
{"formula": "UAl2Si", "space_group": "P4/mmm", "property": "orbital make-up of the electronic states", "method": {"name": "r²SCAN, with Löwdin's projections of the states", "program": "our DFT code", "known_error": "In our tests on 61 crystals, our DFT code and VASP agreed within 0.05 eV on a centre and 1 point on a share nine times in ten, but another choice of orbitals often changes a share by 10 to 60% of itself, and typically moves a centre by 0.1 eV, or by 0.3 for an early metal's d and 0.7 for a metal's p."}, "notes": ["Our DFT code projects the states on free atoms' orbitals, made orthogonal by Löwdin's method, and our own script averages over energy, so counts and shares are approximate.", "A shell's centre is the mean energy of the middle 80% of its filled states, over all its element's atoms, and its marks are the means around their 10% and 90% points. Its count includes its share of the bonds, so a formally empty shell has one too.", "Energies are from the Fermi level, and states are counted down to −12 eV, or −17 for U 6d, Al 3p and Si 3p. A shell may have gaps between its marks, so its centre is a mean and needn't be a level. Weight in a distant band can pull a mark far out, and the centre too.", "In reality the 5f states of U are much changed by spin–orbit coupling and by correlation, which are left out, so their figures are only a rough guide.", "Densities of states are of both spins, and are converged to about 5%, except beside narrow peaks and in dips. Those at the Fermi level are averaged over about 0.1 eV, so beside a steep edge they take in its tail.", "The rest of the states lies in shells that aren't named, such as most elements' outer s, or in no orbital, as between the atoms. Most metals' empty p shells aren't projected on, so their neighbours' counts and shares take in part of that weight.", "The d shell of U is wide enough to take in part of the neighbours' states, so its weight in the filled states and at the Fermi level can be too high.", "The remaining notes are on the crystal's structure and ground state.", "A partly filled 5f shell has several states in r²SCAN, and a calculation can end in one that is up to 0.1 eV per atom above the lowest, with another gap and another ranking of the magnetic orders. In our tests, r²SCAN's volumes for metals with moments on uranium ran from 4% too small to 7% too large.", "DFT can miss strong correlation in the 5f bands of uranium, so the real states at the Fermi level may be quite different.", "r²SCAN can give a metal moments that are too large, or that the real one lacks, and can choose the wrong order."], "caution": "The crystal's structure or ground state is in some doubt; see the notes after the results.", "structure": {"cell": {"a": 4.121, "c": 4.304}, "sites": [["U", "1a", 0, 0, 0], ["Al", "2e", 0, 0.5, 0.5], ["Si", "1c", 0.5, 0.5, 0]], "relaxed_in": "r²SCAN", "starting_structure": "a calculated one from the Alexandria database"}, "values": {"filled_shells": {"U 6d": {"electrons_per_atom": 3.5, "centre_eV": -3.37, "lower_mark_eV": -7.2, "upper_mark_eV": -1.0}, "U 5f": {"electrons_per_atom": 3.0, "centre_eV": -0.97, "lower_mark_eV": -2.2, "upper_mark_eV": -0.3}, "Al 3p": {"electrons_per_atom": 1.7, "centre_eV": -3.36, "lower_mark_eV": -8.2, "upper_mark_eV": -0.8}, "Si 3p": {"electrons_per_atom": 2.4, "centre_eV": -3.2, "lower_mark_eV": -6.4, "upper_mark_eV": -1.2}}, "states_at_the_fermi_level_per_eV_per_atom": 0.53, "mean_states_per_eV_per_atom_in_ranges_from_the_fermi_level": {"−1.5 to 0 eV": 0.73, "−0.3 to 0 eV": 0.42, "0 to 0.3 eV": 0.88, "0 to 1.5 eV": 1.21}, "shares_at_the_fermi_level_percent": {"U 5f": 55, "U 6d": 16, "Al 3p": 15, "Si 3p": 8, "the rest": 7}, "states_at_the_fermi_level_per_eV_per_atom_of_its_element": {"U 6d": 0.33, "U 5f": 1.18, "Al 3p": 0.16, "Si 3p": 0.16}}, "ground_state": {"method": "r²SCAN", "program": "our DFT code", "energy_above_hull_meV_per_atom": 0, "magnetic_order": "antiferromagnetic"}, "notes_on_the_results": {"notes": ["Within 1.5 eV of the Fermi level the density of states, per eV and atom and averaged over about 0.1 eV, is highest (1.69) at +1.20 eV. Within 1.5 eV of the Fermi level it is lowest (0.42) at −0.20 eV.", "The remaining notes are on the crystal's structure and ground state.", "The ground state's moments on uranium are the spins alone, without the orbital moments that spin–orbit coupling brings. The real moments on uranium, and their order, may be quite different, and in many such metals they vanish."]}, "run_times": {"this_property": ["Our DFT code, r²SCAN single point with density of states (8 atoms, 8×8×8 k-mesh, 15×15×15 k-mesh for the density of states, spin-polarised): 18 s on 16 vCPUs (AMD EPYC)."]}}